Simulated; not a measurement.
{"formula": "TaTe2", "space_group": "C2/m", "property": "relaxed structure and formation energy", "method": {"name": "r²SCAN+rVV10", "program": "dft", "known_error": "On layered crystals in our tests, it missed measured formation enthalpies by 0.08 eV per atom and volumes by 1.9% on average. Its competing phases and elements may have used any of our builds. Put on one zero, their energies agreed within 0.13 meV per atom in nine of ten, but about one magnetic run in fifty ended in another state."}, "notes": ["A learned potential took the relaxation's first steps, and DFT finished it. No distortion of lower symmetry was looked for, except any that an order of spins or orbitals brings, so the crystal may be unstable against one.", "The values with spin–orbit coupling rest on a further run, with no atom moved. All the others leave it out.", "The hull is built from a list of measured and predicted phases of these elements, in the same method. Most of those were relaxed by a learned potential and then loosely by DFT, which in a few left the potential's cell as it was.", "In our tests the cohesive energies of 22 transition metals missed by 0.4 eV per atom on average, and a compound carries its elements' errors in proportion.", "A label such as Te1 counts that element's sites, in the structure's order.", "A crystal with this formula and space group has been made, but this one began from another, predicted structure, and needn't have the same arrangement of atoms.", "The formation energy is relative to bcc Ta and trigonal Te."], "caution": "Some of these results are doubtful; see the notes after them.", "structure": {"cell": {"a": 13.166, "b": 3.659, "c": 7.365, "beta": 111.23}, "sites": [["Ta", "4i", 0.1179, 0, 0.0509], ["Te", "4i", 0.2148, 0, 0.7574], ["Te", "4i", 0.4746, 0, 0.7561]], "relaxed_in": "r²SCAN+rVV10", "before_relaxation": {"source": "a calculated one from the Alexandria database", "space_group": "C2/m", "cell": {"a": 13.125, "b": 3.668, "c": 7.829, "beta": 109.61}, "sites": [["Ta", "4i", 0.1191, 0, 0.0474], ["Te", "4i", 0.2158, 0, 0.7673], ["Te", "4i", 0.4783, 0, 0.7719]]}}, "values": {"formation_energy_eV_per_atom": -0.393, "energy_above_hull_meV_per_atom": 35, "cohesive_energy_eV_per_atom": 4.84, "band_gap_eV": 0.0, "states_at_fermi_level_per_eV_per_atom": 0.019, "unenhanced_sommerfeld_coefficient_mJ_per_K2_per_mol_of_atoms": 0.05, "density_g_per_cm3": 8.76, "volume_Å3_per_atom": 27.56, "magnetic_order": "none", "formation_energy_with_spin_orbit_eV_per_atom": -0.388, "band_gap_with_spin_orbit_eV": 0.0, "states_at_fermi_level_with_spin_orbit_per_eV_per_atom": 0.02, "dimensions_of_bonding": 2, "is_polar": false, "nearest_neighbours_Å": {"Ta–Te": 2.82}, "neighbours": {"Ta": "7 Te at 2.82 to 2.94 Å and 3 Ta (1 at 2.92 and 2 at 3.66 Å)", "Te1": "3 Ta (2 at 2.82 and 1 at 2.88 Å)", "Te2": "4 Ta (2 at 2.85 and 2 at 2.94 Å)"}, "lowest_mixture_of_other_formulas": [{"formula": "Ta2Te3", "space_group": "C2/m", "share_of_atoms": 0.556, "formation_energy_eV_per_atom": -0.417, "structure_is_from": "the Materials Project"}, {"formula": "TaTe3", "space_group": "P2_1/m", "share_of_atoms": 0.444, "formation_energy_eV_per_atom": -0.345, "structure_is_by_analogy": true}], "energy_above_that_mixture_meV_per_atom": -8}, "measured": ["Measured on TaTe2 (monoclinic, C2/m): density 9.4 g/cm³ (298 K).", "Measured on TaTe2 (phase not stated): density 9.4 g/cm³ (monoclinic)."], "notes_on_the_results": {"notes": ["The states at the Fermi level are averaged over about 0.1 eV. The mesh of k-points doesn't resolve so few, so they and the Sommerfeld coefficient are only rough.", "Through its 7 Te, Ta shares faces with 3 Ta, and edges with 4 Ta.", "The strongest bonds, judged by their lengths, form layers, and the shortest contact between those is Te–Te at 4.06 Å.", "The crystal lies 35 meV per atom above another structure of this formula, one from the Materials Project in space group C2/m too but with its atoms arranged differently. That structure has a formation energy of −0.428 eV per atom and 26.8 Å³ per atom, and is listed with 27 atoms in its primitive cell. On its own mesh of k-points, that structure's gap is zero in r²SCAN+rVV10.", "No moments survive from a start with parallel spins.", "Any gap is under 0.05 eV, as the valence and conduction bands touch or nearly do. They are at most 0.03 eV apart.", "With spin–orbit coupling it has no gap, as the valence and conduction bands overlap by at least 0.03 eV.", "Its bands, in r²SCAN+rVV10, touch or overlap only slightly, and that functional can close a real gap."]}, "run_times": {"relaxation_and_ground_state": ["The learned potential PET-MAD, first guess at the structure, which DFT may not use (6 atoms): 14 s on 4 vCPUs (Intel Xeon).", "r²SCAN+rVV10 single point, 4 runs (6 atoms): from 6 s (80 k-points, light settings) to 14 s (288 k-points) on 4 vCPUs (AMD EPYC), summing to 41 s.", "r²SCAN+rVV10 relaxation, 2 runs (6 atoms, 225 k-points): 7 s (2 steps) and 14 s (9 steps) on 16 vCPUs (AMD EPYC).", "r²SCAN+rVV10 single point with band energies, 2 runs (6 atoms, 144 k-points): 10 s (bands at 216 k-points) and 25 s (bands at 1,357 k-points) on 16 vCPUs (AMD EPYC).", "r²SCAN+rVV10 single point with band energies, 2 runs (6 atoms, 144 k-points): 7 s (bands at 24 k-points) and 9 s (bands at 11 k-points) on 4 vCPUs (AMD EPYC).", "r²SCAN+rVV10 single point with density of states (6 atoms, 108 k-points, 864-point k-mesh for the density of states): 9 s on 16 vCPUs (AMD EPYC).", "r²SCAN+rVV10+SOC single point with density of states (6 atoms, 108 k-points, 864-point k-mesh for the density of states): 23 s on 16 vCPUs (AMD EPYC).", "r²SCAN+rVV10+SOC single point with band energies (6 atoms, 108 k-points, bands at 12 k-points): 8 s on 16 vCPUs (AMD EPYC).", "Together these used 30 vCPU-minutes."]}}